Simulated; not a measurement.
{"material": "A free film of anatase (I4₁/amd) TiO2 with (112) faces, 8 layers of cations thick, at its crystal's own lattice, bare", "series": ["A free film of anatase (I4₁/amd) TiO2 with (112) faces, at its crystal's own lattice, bare. What changes is the thickness."], "method": "Plane-wave PAW DFT in VASP 6.6.1, with static nuclei and a 600 eV cutoff, on a neutral periodic film of Ti16O32 with 14 Å of vacuum and a dipole correction. It was cut from the crystal's r²SCAN+rVV10 structure (indexed on a cell of 3.775, 3.775 and 9.530 Å at 90.0°, 90.0° and 90.0°), with a face of 5.338 × 5.462 Å at 90.0°. Energies are on a 2×2 k-mesh that is shifted off Γ. Levels are on a 2×2 one with Γ, which can miss a band's edge, and so are HSE06's energies, as differences from r²SCAN+rVV10's. One-shot HSE06 is HSE06's energy and levels on r²SCAN+rVV10's orbitals, without self-consistency. There is no vibrational energy, substrate or electrode. The learned potential PET-MAD, with an electrostatic term of ours, relaxed 159 arrangements of a face on 1 cut between the layers of cations, with the inside held, and then 10 whole films. With its steps, r²SCAN+rVV10 relaxed 1 structure. No larger cell was searched, and no other phase unless the film fell into it. Every atom was free, with no symmetry. The other functionals' values are single points on that structure and on its crystal's. By our own marks, a film keeps its phase if at most a twentieth of its middle layers' bonds break, as few are new, and as vectors they lie within 0.35 Å of the crystal's on average. A bond that moves by over 1.2 Å counts as broken.", "known_errors": ["r²SCAN+rVV10's bare surface energies, as means over Wulff shapes, against 17 measured on oxides, nearly all by calorimetry on powders: 28% off on average (our mark is 25%), and 7 are too large in size; the changes between them are 79% off (mark 50%), and 37 of 49 go the right way. This missed our marks. The measurements disagree too: monoclinic ZrO2 has 3.45 J/m² by its heat of solution (Radha et al., 2009), and 1.93 by that of adsorbing water (Drazin and Castro, 2015).", "r²SCAN+rVV10's shifts of the outer atoms, against 18 from diffraction on TiO2, Al2O3, MgO and ZnO: 64% off on average (our mark is 40%), and 12 are too large in size; 16 of 18 have the right sign. This missed our marks.", "The crystals' ionisation energies in HSE06, one-shot or self-consistent, against 9 from photoemission on oxides and GaN: 7% off on average (our mark is 10%), and 3 are too large in size; the changes between them are 71% off (mark 50%), and 24 of 27 go the right way. This missed our marks.", "A search with twice the effort, from another seed, found a lower form, by over 0.02 J/m², in 0 of 40 bare films that keep their phase. The largest gain was 0.00 J/m², or 0% of their mean surface energy.", "The records give the forms so found, but a film with no such start may have missed as much.", "In PBEsol, Quantum ESPRESSO's energies for each area differ from VASP's by 1.1% on average, in 82 of our bare films.", "On average over the 83 of our bare TiO2 films that had both, one-shot HSE06 differs from self-consistent HSE06 by 1.2% in the energy for each area, -0.04 eV (-0.4%) in the ionisation energy and +0.40 eV (+10.1%) in the gap.", "All these functionals put the anatase, brookite and α-PbO₂-type crystals under rutile, but calorimetry has the first two 27 and 7 meV per cation over it (Ranade et al., 2002), so comparisons of TiO2's phases are biased against rutile."], "thickness_at_the_crystal's_density_nm": 1.86, "r²SCAN+rVV10_phase": "Of the 60 bonds that its middle has as cut, it has broken 0, and it has made 0 new. As vectors they lie 0.05 Å from the crystal's. The coordination there is 6.0. So it keeps its phase.", "energies": {"about": "The film's energy over that of its crystal, for the area of its two faces, so it's their mean.", "surface_energy_J_per_m2": {"r²SCAN+rVV10": 1.182, "r²SCAN": 0.99, "PBEsol": 0.879, "LDA": 1.09, "one-shot HSE06": 0.858, "HSE06": 0.871, "spread_as_percent_of_the_main_value": 27}, "the_compound's_usual_phase": "rutile (P4₂/mnm)", "the_film's_energy_over_that_phase's_crystal_meV_per_cation": {"r²SCAN+rVV10": 264.5, "r²SCAN": 182.7, "PBEsol": 136.5, "LDA": 212.0, "one-shot HSE06": 104.8, "HSE06": 106.5}, "its_own_crystal's_part_of_that_meV_per_cation": {"r²SCAN+rVV10": -4.3, "r²SCAN": -42.5, "PBEsol": -63.4, "LDA": -35.8, "one-shot HSE06": -90.5, "HSE06": -91.7}}, "r²SCAN+rVV10_stress": {"about": "The film's stress beyond its crystal's, as the mean of its two faces. It's positive where a face would shrink, and x is along the cell's first axis.", "surface_stress_N_per_m": {"xx": -1.42, "yy": -0.05, "xy": 0.0}}, "levels_eV": {"the_top's_vacuum_over_the_bottom's": {"r²SCAN+rVV10": 0.02, "r²SCAN": 0.02, "PBEsol": 0.02, "LDA": 0.02, "HSE06": 0.03}, "about_the_edges": "Against the vacuum beside each face. The film's own edges are its last filled and first empty levels, wherever in the film they lie. The crystal's edges are those of the bulk, placed by the mean potential at the middle layers' cations, so they leave out surface states and confinement.", "the_film's_own_edges": {"r²SCAN+rVV10": {"top": {"ionisation_energy": 8.17, "electron_affinity": 5.54}, "bottom": {"ionisation_energy": 8.15, "electron_affinity": 5.52}, "gap": 2.63}, "one-shot HSE06": {"top": {"ionisation_energy": 8.87, "electron_affinity": 4.72}, "bottom": {"ionisation_energy": 8.85, "electron_affinity": 4.7}, "gap": 4.15}, "HSE06": {"top": {"ionisation_energy": 8.94, "electron_affinity": 5.17}, "bottom": {"ionisation_energy": 8.91, "electron_affinity": 5.14}, "gap": 3.77}}, "the_crystal's_edges": {"r²SCAN+rVV10": {"top": {"ionisation_energy": 8.18, "electron_affinity": 5.64}, "bottom": {"ionisation_energy": 8.16, "electron_affinity": 5.62}, "gap": 2.54}, "one-shot HSE06": {"top": {"ionisation_energy": 8.88, "electron_affinity": 4.82}, "bottom": {"ionisation_energy": 8.85, "electron_affinity": 4.79}, "gap": 4.06}, "HSE06": {"top": {"ionisation_energy": 8.95, "electron_affinity": 5.27}, "bottom": {"ionisation_energy": 8.92, "electron_affinity": 5.25}, "gap": 3.68}}}, "r²SCAN+rVV10_structure": {"about": "Coordinations are Hoppe's effective ones, with their weighted bond lengths. An anion's charge is Bader's, with its hydrogens'. A face's anions are those down to 1.2 Å under its outer layer of cations.", "space_group_within_0.05_A": "P2_1/c", "its_cut_leaves_two_like_faces": true, "the_crystal": {"coordination": 6.0, "bond_A": 1.945, "bader_charge_e": 2.36, "anions": ["4 O on 3 cations at 1.95 Å, -1.18 e"]}, "layers_of_cations_from_the_top": {"coordination": [4.2, 5.9, 6.0, 6.0, 6.0, 6.0, 5.9, 4.2], "bond_A": [1.855, 1.938, 1.944, 1.944, 1.944, 1.944, 1.938, 1.855], "bader_charge_e": [2.25, 2.36, 2.36, 2.36, 2.36, 2.36, 2.36, 2.25]}, "spacings_between_them_A": [2.282, 2.321, 2.321, 2.323, 2.321, 2.321, 2.282], "their_changes_from_the_crystal's_percent": [-2.0, -0.3, -0.3, -0.2, -0.3, -0.3, -2.0], "each_face's_anions_and_any_foreign_ones_inside": {"top": ["2 O on 2 cations at 1.84 Å, -1.08 e", "2 O on 3 cations at 1.95 Å, -1.14 e"], "bottom": ["2 O on 2 cations at 1.84 Å, -1.08 e", "2 O on 3 cations at 1.95 Å, -1.14 e"]}, "cell_A": [[5.338, 0.0, 0.0], [0.0, 5.462, 0.0], [0.0, 0.0, 32.1]], "fractional_positions": {"O": "0.7651 0.9113 0.7823; 0.9831 0.4115 0.7822; 0.7421 0.2874 0.7199; 0.0045 0.7875 0.7197; 0.4945 0.6678 0.7134; 0.2524 0.1678 0.7134; 0.5009 0.0459 0.6506; 0.2464 0.5458 0.6506; 0.7438 0.4258 0.6385; 0.0035 0.9258 0.6384; 0.7483 0.7942 0.5782; 0.9988 0.2942 0.5782; 0.4992 0.1674 0.5665; 0.2479 0.6674 0.5665; 0.2474 0.0353 0.5061; 0.4995 0.5353 0.5060; 0.7473 0.9093 0.4940; 0.9997 0.4093 0.4940; 0.7480 0.2772 0.4336; 0.9990 0.7772 0.4335; 0.2481 0.1503 0.4218; 0.4989 0.6503 0.4218; 0.5033 0.0188 0.3616; 0.2438 0.5187 0.3615; 0.7463 0.3986 0.3494; 0.0010 0.8987 0.3494; 0.7522 0.7767 0.2867; 0.9945 0.2767 0.2866; 0.5046 0.1572 0.2802; 0.2418 0.6572 0.2801; 0.4831 0.5331 0.2178; 0.2651 0.0333 0.2177", "Ti": "0.9605 0.1336 0.7519; 0.7868 0.6336 0.7519; 0.4825 0.3632 0.6808; 0.2648 0.8631 0.6808; 0.9905 0.6122 0.6085; 0.7567 0.1121 0.6085; 0.4938 0.8524 0.5362; 0.2532 0.3524 0.5362; 0.9938 0.0922 0.4638; 0.7532 0.5922 0.4638; 0.4904 0.3324 0.3915; 0.2566 0.8324 0.3915; 0.9824 0.5813 0.3192; 0.7647 0.0814 0.3192; 0.4604 0.8110 0.2481; 0.2868 0.3110 0.2481"}}, "run_times": ["a crystal's r²SCAN+rVV10 relaxation in VASP, with steps from PET-MAD, 2 runs (6 atoms): 218 to 370 s each on 8 vCPUs (AMD EPYC, Intel Xeon).", "a search of the faces with the learned potential PET-MAD, 2 runs (48 atoms): 173 to 413 s each on 16 vCPUs (AMD EPYC, Intel Xeon).", "a film's r²SCAN+rVV10 relaxation in VASP, with steps from PET-MAD (48 atoms): 968 s on 16 vCPUs (Intel Xeon).", "a film's single points in VASP, in r²SCAN+rVV10, r²SCAN, PBEsol and the LDA, with Bader's charges by critic2 (48 atoms): 1,738 s on 16 vCPUs (AMD EPYC).", "a film's one-shot HSE06 single point in VASP, after one in r²SCAN+rVV10 (48 atoms): 781 s on 16 vCPUs (Intel Xeon).", "a film's HSE06 single point in VASP, after one in r²SCAN+rVV10 (48 atoms): 6,716 s on 32 vCPUs (AMD EPYC).", "a crystal's single points in VASP, in r²SCAN+rVV10, r²SCAN, PBEsol and the LDA, with Bader's charges by critic2, 3 runs (6 atoms): 137 to 302 s each on 8 vCPUs (AMD EPYC).", "a crystal's one-shot HSE06 single point in VASP, after one in r²SCAN+rVV10, 3 runs (6 atoms): 66 to 351 s each on 8 vCPUs (AMD EPYC, Intel Xeon).", "a crystal's HSE06 single point in VASP, after one in r²SCAN+rVV10, 2 runs (6 atoms): 801 to 1,172 s each on 16 vCPUs (AMD EPYC).", "a crystal's HSE06 single point in VASP, after one in r²SCAN+rVV10 (6 atoms): 2,179 s on 32 vCPUs (AMD EPYC)."]}